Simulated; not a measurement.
{"material": "ZrO2 with Si on 3.12% of the cation sites and uncompensated vacancies on 1.56% of the O sites, stress-free", "series": ["ZrO2 with 1 Si on cation sites and n uncompensated anion vacancies, in a cell of 32 formula units, stress-free: the number n changes", "Fluorite oxides with 1 Si on cation sites and 1 uncompensated anion vacancy, in a cell of 32 formula units, stress-free: the host changes", "ZrO2 with 1 X on cation sites and 1 uncompensated anion vacancy, in a cell of 32 formula units, stress-free: the element X changes", "ZrO2 with n Si on cation sites and 1 uncompensated anion vacancy, in a cell of 32 formula units, stress-free: the number n changes"], "method": "Plane-wave PAW DFT in our DFT code, with static nuclei, in a neutral periodic cell of 32 formula units, Zr31SiO63. Structures were searched with the learned potential PET-MAD, which also proposed the steps, and relaxed on r²SCAN+rVV10's forces at the k-point (¼, ¼, ¼). Values in r²SCAN, PBEsol and LDA are each relaxed again in that functional, on its own lattice, and HSE06's are single points on the r²SCAN+rVV10 structures. Energies, gaps and charges are taken on four k-points that include Γ, after a search for lower electronic states, which also tries spin in the main method, and in the others if the gap is narrow. A gap is between the last filled and the first empty level there, a defect's included. The smooth cutoff is centred at 570 eV, or 510 eV in HSE06. The cell's edges are free and its angles held, but for the monoclinic phase's own. The polar phase's long axis is a, its polar and spacer layers alternate along b, and its polar axis is c. Space groups are those of the pure oxides. Each phase was tested for a plateau by relaxing its atoms further, towards 0.001 eV/Å, and then its cell if they moved, and any fall of over 0.5 meV per formula unit was kept. The cations are in one fixed quasi-random arrangement. Coordinations are Hoppe's effective ones, with their weighted bond lengths. Uncompensated vacancies were put in one at a time, and r²SCAN+rVV10 tried each on every distinct site of each stress-free phase. The search for the tetragonal phase leans against forms in which Hf and Zr lose their eighth bond, and of two searches for a sevenfold phase, one that keeps it whole is preferred to one that half collapses. Two cells' levels are lined up by the mean electrostatic potential at their O atoms. There is no vibrational, surface or interface energy.", "known_errors": ["The checks against measurements give mean differences, for r²SCAN+rVV10 unless another method is named. Our marks were set beforehand. A value's is in brackets, and changes between compositions or stresses have to be within 50% of their size, with 80% going the right way.", "The polar phase's lattice constants, against measured ones of HfO2 with Ce, Y or Zr and of ZrO2: 0.6% off on 16 values (mark 1%). This met our marks.", "The HSE06 gap, against a film of Hf0.5Zr0.5O2: 6% too high on 1 value (mark 10%). This met our marks.", "The tetragonal phase's energy over the monoclinic's at 0 K, against the heats of that change in hot HfO2 and ZrO2: 28% too high on 2 values (mark 30%); the change is 98% off. This missed our marks.", "Whether the dopants with which one lab found a high remanent polarisation (Y, La, Sr, Ba, Nd, Sm and Er) favour polar over monoclinic HfO2, at 6.25%, more than those with a low one (Al, Ga, In, Mg, Co and Ni): 42 of 42 pairs go the right way. This met our marks. The order within either group wasn't tested.", "Which way HfO2's phases move with more Y, Sr, Ba, Mg or Ce, against experiment: 5 of 6 go the right way. This met our marks. The wrong one is Mg's.", "Other dopants weren't checked, nor the effects of vacancies or strain.", "VASP's r²SCAN+rVV10 differs by 6% on 23 energies (of 36 meV per formula unit on average).", "In undoped crystals, on 33 energies (of 47 meV per formula unit on average), the differences from the RPA are 6% for r²SCAN+rVV10, 33% for r²SCAN, 13% for PBEsol, 35% for LDA and 50% for HSE06.", "A doped cell's stress-free phases are searched twice, the second time harder. So a lower form may remain.", "Another quasi-random arrangement of the dopants changed 84 energies between phases by 24% on average, and 28 meV per formula unit at most."], "energy_over_the_polar_phase_meV_per_formula_unit": {"monoclinic (P2₁/c)": {"r²SCAN+rVV10": -14.3, "r²SCAN": -32.3, "PBEsol": -32.6, "LDA": -17.7, "HSE06": -47.4, "methods_agree_on_the_sign": "yes"}, "antipolar orthorhombic (Pbca)": {"r²SCAN+rVV10": -0.4, "r²SCAN": 0.0, "PBEsol": -0.9, "LDA": 1.1, "HSE06": 0.5, "methods_agree_on_the_sign": "too close to tell"}, "tetragonal (P4₂/nmc)": {"r²SCAN+rVV10": -7.5, "r²SCAN": -3.9, "PBEsol": -2.4, "LDA": -18.6, "HSE06": -3.0, "methods_agree_on_the_sign": "yes"}}, "lowest_of_these": {"r²SCAN+rVV10": "monoclinic", "r²SCAN": "monoclinic", "PBEsol": "monoclinic", "LDA": "tetragonal or monoclinic (within 2 meV)", "HSE06": "monoclinic"}, "changes": {"from": "ZrO2 with Si on 3.12% of the cation sites, stress-free", "the monoclinic (P2₁/c) phase's energy over the polar phase's, in meV per formula unit": {"r²SCAN+rVV10": 17.1, "r²SCAN": 15.4, "PBEsol": 17.2, "LDA": 19.5, "HSE06": 14.4, "methods_agree_on_the_sign": "yes"}, "the antipolar orthorhombic (Pbca) phase's energy over the polar phase's, in meV per formula unit": {"r²SCAN+rVV10": 0.3, "r²SCAN": -5.0, "PBEsol": -2.9, "LDA": 2.3, "HSE06": -8.4, "methods_agree_on_the_sign": "no"}, "the tetragonal (P4₂/nmc) phase's energy over the polar phase's, in meV per formula unit": {"r²SCAN+rVV10": 12.3, "r²SCAN": 10.8, "PBEsol": 11.2, "LDA": 13.3, "HSE06": 9.1, "methods_agree_on_the_sign": "yes"}, "the polar phase's gap, in eV": {"r²SCAN+rVV10": -3.07, "r²SCAN": -3.07, "PBEsol": -2.86, "LDA": -2.93, "HSE06": -3.57, "methods_agree_on_the_sign": "yes"}, "the polar phase's last filled and first empty levels, in eV": {"HSE06": [3.53, -0.03]}}, "phases": {"polar orthorhombic (Pca2₁)": {"search": "The last vacancy had 64 distinct sites, and r²SCAN+rVV10 refined 6.", "r²SCAN+rVV10": {"a_b_c_A": [5.27, 5.046, 5.053], "volume_per_cation_site_A3": 33.59, "by_element": {"Si": {"coordination": 5.2, "bond_A": 1.798, "bader_charge_e": 3.3}, "Zr": {"coordination": 6.6, "bond_A": 2.142, "bader_charge_e": 2.65}, "O": {"coordination": 3.3, "bond_A": 2.119, "bader_charge_e": -1.36}}, "mean_anion_shifts_from_fluorite_A": {"tetragonal_along_a": 0.376, "polar_along_c": 0.275, "antipolar_along_c": 0.282}, "rms_shift_from_the_pure_phase_A": 0.12}, "r²SCAN": {"a_b_c_A": [5.286, 5.058, 5.068]}, "PBEsol": {"a_b_c_A": [5.254, 5.036, 5.041]}, "LDA": {"a_b_c_A": [5.21, 5.001, 5.0]}, "gap_eV": {"r²SCAN+rVV10": 1.32, "r²SCAN": 1.34, "PBEsol": 0.97, "LDA": 0.91, "HSE06": 1.95}, "lowest_sites_found": [{"what": "anion vacancy", "bonded_sites": ["Si", "Zr", "Zr", "Zr"], "nearest_dopant_A": 2.2}]}, "monoclinic (P2₁/c)": {"search": "The last vacancy had 64 distinct sites, and r²SCAN+rVV10 refined 6.", "r²SCAN+rVV10": {"a_b_c_A": [5.32, 5.128, 5.19], "angles_deg": [90.0, 90.0, 99.2], "volume_per_cation_site_A3": 34.94, "by_element": {"Si": {"coordination": 4.8, "bond_A": 1.773, "bader_charge_e": 3.26}, "Zr": {"coordination": 6.5, "bond_A": 2.135, "bader_charge_e": 2.64}, "O": {"coordination": 3.3, "bond_A": 2.114, "bader_charge_e": -1.35}}}, "r²SCAN": {"a_b_c_A": [5.352, 5.149, 5.184], "angles_deg": [90.0, 90.0, 99.4]}, "PBEsol": {"a_b_c_A": [5.307, 5.121, 5.181], "angles_deg": [90.0, 90.0, 99.6]}, "LDA": {"a_b_c_A": [5.248, 5.077, 5.155], "angles_deg": [90.0, 90.0, 99.5]}, "gap_eV": {"r²SCAN+rVV10": 1.29, "r²SCAN": 1.34, "PBEsol": 0.92, "LDA": 0.83, "HSE06": 1.93}, "last_filled_and_first_empty_levels'_shifts_from_the_polar_phase_eV": {"HSE06": [-0.2, -0.22]}, "lowest_sites_found": [{"what": "anion vacancy", "bonded_sites": ["Si", "Zr", "Zr", "Zr"], "nearest_dopant_A": 2.2}]}, "antipolar orthorhombic (Pbca)": {"search": "The last vacancy had 64 distinct sites, and r²SCAN+rVV10 refined 6.", "r²SCAN+rVV10": {"a_b_c_A": [5.265, 5.026, 5.094], "volume_per_cation_site_A3": 33.7, "by_element": {"Si": {"coordination": 2.9, "bond_A": 1.769, "bader_charge_e": 1.86}, "Zr": {"coordination": 6.7, "bond_A": 2.146, "bader_charge_e": 2.69}, "O": {"coordination": 3.3, "bond_A": 2.132, "bader_charge_e": -1.35}}}, "r²SCAN": {"a_b_c_A": [5.276, 5.04, 5.109]}, "PBEsol": {"a_b_c_A": [5.251, 5.016, 5.082]}, "LDA": {"a_b_c_A": [5.212, 4.98, 5.041]}, "gap_eV": {"r²SCAN+rVV10": 2.12, "r²SCAN": 2.09, "PBEsol": 1.77, "LDA": 1.71, "HSE06": 2.83}, "last_filled_and_first_empty_levels'_shifts_from_the_polar_phase_eV": {"HSE06": [-1.13, -0.25]}, "lowest_sites_found": [{"what": "anion vacancy", "bonded_sites": ["Si", "Zr", "Zr"], "nearest_dopant_A": 2.0}]}, "tetragonal (P4₂/nmc)": {"search": "The last vacancy had 12 distinct sites, and r²SCAN+rVV10 refined 6.", "r²SCAN+rVV10": {"a_b_c_A": [5.179, 5.073, 5.073], "volume_per_cation_site_A3": 33.32, "by_element": {"Si": {"coordination": 4.0, "bond_A": 1.675, "bader_charge_e": 3.3}, "Zr": {"coordination": 6.6, "bond_A": 2.152, "bader_charge_e": 2.66}, "O": {"coordination": 3.2, "bond_A": 2.12, "bader_charge_e": -1.36}}, "rms_shift_from_the_pure_phase_A": 0.15, "share_of_Hf_and_Zr_with_eight_bonds_of_those_that_vacancies_allow": 1.0}, "r²SCAN": {"a_b_c_A": [5.206, 5.082, 5.083]}, "PBEsol": {"a_b_c_A": [5.152, 5.061, 5.061]}, "LDA": {"a_b_c_A": [5.061, 5.035, 5.03]}, "gap_eV": {"r²SCAN+rVV10": 1.52, "r²SCAN": 1.53, "PBEsol": 1.19, "LDA": 1.15, "HSE06": 2.18}, "last_filled_and_first_empty_levels'_shifts_from_the_polar_phase_eV": {"HSE06": [-0.29, -0.07]}, "lowest_sites_found": [{"what": "anion vacancy", "bonded_sites": ["Zr", "Zr", "Zr", "Zr"], "nearest_dopant_A": 4.1}]}, "non-polar orthorhombic (Pbcn)": {"not_found": "The Pbcn phase wasn't found with fewer vacancies, so there was no cell to put these in."}}, "r²SCAN+rVV10_structure_of_the_polar_phase": {"cell_A": [[10.54, 0.0, 0.0], [0.0, 10.092, 0.0], [0.0, 0.0, 10.107]], "fractional_positions": {"Si": "0.0281 0.9892 0.0107", "Zr": "0.0165 0.0109 0.4970; 0.9858 0.2322 0.2328; 0.9765 0.2389 0.7561; 0.0148 0.5078 0.9986; 0.0114 0.5024 0.5027; 0.9862 0.7419 0.2511; 0.9844 0.7468 0.7510; 0.2374 0.0091 0.2462; 0.2237 0.0070 0.7582; 0.2695 0.2511 0.0106; 0.2650 0.2397 0.5003; 0.2336 0.5092 0.2542; 0.2319 0.5094 0.7469; 0.2652 0.7401 0.0019; 0.2620 0.7432 0.5013; 0.5137 0.0089 0.0005; 0.5144 0.0100 0.5020; 0.4915 0.2423 0.2527; 0.4806 0.2440 0.7487; 0.5183 0.5131 0.9976; 0.5148 0.5088 0.5008; 0.4859 0.7399 0.2524; 0.4827 0.7441 0.7485; 0.7351 0.0041 0.2467; 0.7342 0.0159 0.7492; 0.7610 0.2394 0.9893; 0.7686 0.2421 0.4940; 0.7380 0.5047 0.2477; 0.7357 0.5117 0.7484; 0.7671 0.7493 0.0014; 0.7662 0.7429 0.5004", "O": "0.1385 0.1352 0.1149; 0.1177 0.1451 0.3706; 0.1331 0.1451 0.6304; 0.0609 0.0999 0.8797; 0.0736 0.4016 0.1723; 0.1841 0.4103 0.4329; 0.0636 0.4118 0.6820; 0.1785 0.4016 0.9221; 0.1349 0.6416 0.1273; 0.1136 0.6414 0.3770; 0.1324 0.6452 0.6264; 0.1155 0.6452 0.8778; 0.0616 0.9114 0.1645; 0.1796 0.9075 0.4203; 0.0679 0.9055 0.6695; 0.1757 0.9122 0.9454; 0.3900 0.1084 0.1284; 0.3668 0.1044 0.3759; 0.3815 0.1056 0.6279; 0.3500 0.1146 0.8787; 0.3208 0.3410 0.1858; 0.4350 0.3383 0.4325; 0.3166 0.3433 0.6774; 0.4347 0.3438 0.9323; 0.3855 0.6059 0.1265; 0.3648 0.6068 0.3770; 0.3827 0.6087 0.6250; 0.3650 0.6062 0.8758; 0.3162 0.8386 0.1825; 0.4330 0.8395 0.4347; 0.3103 0.8420 0.6851; 0.4292 0.8440 0.9293; 0.6394 0.1404 0.1255; 0.6186 0.1417 0.3750; 0.6327 0.1497 0.6242; 0.6075 0.1445 0.8759; 0.5697 0.4093 0.1772; 0.6817 0.4071 0.4261; 0.5656 0.4135 0.6823; 0.6848 0.4142 0.9264; 0.6378 0.6441 0.1244; 0.6163 0.6417 0.3747; 0.6336 0.6455 0.6243; 0.6160 0.6516 0.8749; 0.5656 0.9075 0.1793; 0.6826 0.9099 0.4296; 0.5629 0.9140 0.6837; 0.6868 0.9177 0.9348; 0.9022 0.0898 0.0888; 0.8694 0.1032 0.3636; 0.8813 0.1027 0.6263; 0.8203 0.3318 0.1780; 0.9353 0.3371 0.4210; 0.8185 0.3495 0.6664; 0.9294 0.3406 0.9286; 0.8879 0.6039 0.1271; 0.8648 0.6056 0.3766; 0.8849 0.6113 0.6270; 0.8668 0.6162 0.8779; 0.8152 0.8341 0.1856; 0.9332 0.8423 0.4287; 0.8155 0.8417 0.6842; 0.9386 0.8662 0.9366"}}, "run_times": ["one phase's search with PET-MAD, and its r²SCAN+rVV10 relaxations in our DFT code, 5 runs (96 atoms): 187 to 324 s each on 4 vCPUs (AMD EPYC).", "one phase's search with PET-MAD, and its r²SCAN+rVV10 relaxations in our DFT code, 5 runs (96 atoms): 170 to 353 s each on 8 vCPUs (AMD EPYC).", "r²SCAN+rVV10 single points in our DFT code with a vacancy on each distinct site, and relaxations with steps from PET-MAD, 4 runs (95 atoms): 1,213 to 1,665 s each on 8 vCPUs (AMD EPYC, Intel Xeon).", "tighter r²SCAN+rVV10 relaxations of the phases in our DFT code, 4 runs (95 atoms): 85 to 150 s each on 8 vCPUs (AMD EPYC, Intel Xeon).", "r²SCAN+rVV10 single points in our DFT code, with a search for lower electronic states and Bader charges (95 atoms): 1,575 s on 16 vCPUs (AMD EPYC).", "the phases, bands and saddle relaxed again in r²SCAN, in our DFT code, with steps from PET-MAD (95 atoms): 3,329 s on 8 vCPUs (AMD EPYC).", "tighter r²SCAN relaxations of the phases in our DFT code (95 atoms): 150 s on 8 vCPUs (AMD EPYC).", "r²SCAN single points in our DFT code, with a search for lower electronic states (95 atoms): 430 s on 16 vCPUs (AMD EPYC).", "the phases, bands and saddle relaxed again in PBEsol, in our DFT code, with steps from PET-MAD (95 atoms): 2,464 s on 8 vCPUs (AMD EPYC).", "tighter PBEsol relaxations of the phases in our DFT code (95 atoms): 272 s on 8 vCPUs (Intel Xeon).", "PBEsol single points in our DFT code, with a search for lower electronic states (95 atoms): 110 s on 16 vCPUs (AMD EPYC).", "the phases, bands and saddle relaxed again in LDA, in our DFT code, with steps from PET-MAD (95 atoms): 2,959 s on 8 vCPUs (AMD EPYC).", "tighter LDA relaxations of the phases in our DFT code (95 atoms): 150 s on 8 vCPUs (Intel Xeon).", "LDA single points in our DFT code, with a search for lower electronic states (95 atoms): 98 s on 16 vCPUs (AMD EPYC).", "HSE06 single points in our DFT code, with a search for lower electronic states (95 atoms): 171 s on one H200."]}